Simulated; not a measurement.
{"formula": "LiYNiGe", "space_group": "F-43m", "property": "relaxed structure and formation energy", "method": {"name": "r²SCAN", "program": "dft", "known_error": "On alloys and other crystals with few anions or none in our tests, it missed measured formation enthalpies by 0.05 eV per atom and volumes by 1.5% on average. Its competing phases and elements may have used any of our builds. Put on one zero, their energies agreed within 0.13 meV per atom in nine of ten, but about one magnetic run in fifty ended in another state."}, "notes": ["A learned potential took the relaxation's first steps, and DFT finished it. No distortion of lower symmetry was looked for, except any that an order of spins or orbitals brings, so the crystal may be unstable against one.", "The hull is built from a list of measured and predicted phases of these elements, in the same method. Most of those were relaxed by a learned potential and then loosely by DFT, which in a few left the potential's cell as it was.", "In our tests the cohesive energies of 22 transition metals missed by 0.4 eV per atom on average, and a compound carries its elements' errors in proportion.", "Our list of phases has no other structure of this formula, so none was compared.", "In an intermetallic compound, boride, carbide or silicide of a transition metal, the gap in r²SCAN can be too wide as well as too narrow."], "caution": "Some of these results are doubtful; see the notes after them.", "structure": {"cell": {"a": 6.271}, "sites": [["Li", "4a", 0, 0, 0], ["Y", "4c", 0.25, 0.25, 0.25], ["Ni", "4b", 0.5, 0.5, 0.5], ["Ge", "4d", 0.75, 0.75, 0.75]], "relaxed_in": "r²SCAN", "before_relaxation": {"source": "a calculated one from the Open Quantum Materials Database", "space_group": "F-43m", "cell": {"a": 6.327}, "sites": [["Li", "4a", 0, 0, 0], ["Y", "4c", 0.25, 0.25, 0.25], ["Ni", "4b", 0.5, 0.5, 0.5], ["Ge", "4d", 0.75, 0.75, 0.75]]}}, "values": {"formation_energy_eV_per_atom": -0.568, "energy_above_hull_meV_per_atom": 82, "cohesive_energy_eV_per_atom": 4.13, "band_gap_eV": 0.7, "gap_is_direct": false, "least_direct_gap_eV": 1.09, "density_g_per_cm3": 6.12, "volume_Å3_per_atom": 15.41, "magnetic_order": "none", "dimensions_of_bonding": 3, "is_polar": false, "nearest_neighbours_Å": {"Li–Ge": 2.72, "Li–Y": 2.72, "Y–Ni": 2.72}, "neighbours": {"Li": "4 Y at 2.72 Å, 4 Ge at 2.72 Å and 6 Ni at 3.14 Å", "Y": "4 Li at 2.72 Å, 4 Ni at 2.72 Å and 6 Ge at 3.14 Å", "Ni": "4 Y at 2.72 Å, 4 Ge at 2.72 Å and 6 Li at 3.14 Å", "Ge": "4 Li at 2.72 Å, 4 Ni at 2.72 Å and 6 Y at 3.14 Å"}, "lowest_mixture_of_other_formulas": [{"formula": "LiYGe", "space_group": "P-62m", "share_of_atoms": 0.387, "formation_energy_eV_per_atom": -0.82, "structure_is_from": "the Materials Project"}, {"formula": "YNiGe", "space_group": "Pnma", "share_of_atoms": 0.266, "formation_energy_eV_per_atom": -0.831, "structure_is_from": "the Materials Project"}, {"formula": "YNi5", "space_group": "P6/mmm", "share_of_atoms": 0.194, "formation_energy_eV_per_atom": -0.292, "structure_is_from": "the Materials Project"}, {"formula": "Li15Ge4", "space_group": "I-43d", "share_of_atoms": 0.153, "formation_energy_eV_per_atom": -0.357, "structure_is_from": "the Materials Project"}], "energy_above_that_mixture_meV_per_atom": 82}, "notes_on_the_results": {"notes": ["With a gap as narrow as this crystal's, r²SCAN can put the wrong valley lowest, as it does in Ge.", "The formation energy is relative to bcc Li, hcp Y (ferromagnetic in r²SCAN, unlike the real metal; the moments lower that metal by about 40 meV per Y atom), ferromagnetic fcc Ni and diamond Ge.", "No moments survive from a start with parallel spins.", "The band gap is indirect, from a point near k = (0.22, 0.22, 0) to a point near k = (0.44, 0, 0). The least direct gap lies at a point near k = (0.22, 0.22, 0). Here k is in the reciprocal axes of the conventional cell."]}, "run_times": {"relaxation_and_ground_state": ["The learned potential PET-OMat, first guess at the structure, which DFT may not use (4 atoms): 9 s on 4 vCPUs (AMD EPYC).", "r²SCAN single point, 3 runs (4 atoms): from 6 s (9×9×9 k-mesh) to 8 s (5×5×5 k-mesh, spin-polarised) on 4 vCPUs (Intel Xeon), summing to 21 s.", "r²SCAN relaxation (4 atoms, 7×7×7 k-mesh, 4 steps): 6 s on 4 vCPUs (Intel Xeon).", "r²SCAN single point with band energies, 3 runs (4 atoms, 7×7×7 k-mesh): from 5 s (bands at 15 k-points) to 10 s (bands at 74 k-points) on 4 vCPUs (Intel Xeon), summing to 21 s.", "Together these used 3.8 vCPU-minutes."]}}